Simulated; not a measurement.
{"series": "Ions by the loss of Cp from ZrCp2Clₙ, in the gas", "what_changes": "the number of Cl ligands, n", "about": "These values are gathered from the members' own records, and the series may have further members that aren't given here. A pair of members is compared in the methods that have both. The methods disagree on it if two put it in opposite orders, each by more than any stated margin, and it's otherwise too close to tell if one is within that margin. Signs are counted likewise. A percentage is null where the mean size is within the margin. Agreement between methods doesn't show that they're right.", "quantities": [{"quantity": "the threshold at 0 K of dissociative attachment, with the electron on what is lost, in eV", "methods_and_checks": ["A threshold is the least energy that an electron has to bring for the parts at rest, with no barrier or resonance calculated, and a negative one means that the step gives out energy. Single points in PySCF, in a triple-zeta basis with diffuse functions (quadruple zeta for CCSD(T)), on ωB97X-D3(BJ) structures, with a shared spin–orbit shift and, unless the value is vertical, zero-point energy. A member may never have been made. Each ion has the lowest form that any start reached. Other isomers weren't searched for, and may lie lower. Thresholds of attachment aren't checked against measurements."], "members": [{"member": "e⁻ + ZrCp2 → ZrCp + Cp⁻", "note": "The doublet of ZrCp lies too close to its quartet to be sure of its spin.", "ωB97M-V": 3.14, "PBE0-D3(BJ)": 2.99, "r²SCAN-D4": 2.92, "B2GP-PLYP-D3(BJ)": 3.27}, {"member": "e⁻ + ZrCp2Cl → ZrCpCl + Cp⁻", "ωB97M-V": 2.78, "PBE0-D3(BJ)": 2.68, "r²SCAN-D4": 2.59, "B2GP-PLYP-D3(BJ)": 2.85}, {"member": "e⁻ + ZrCp2Cl2 → ZrCpCl2 + Cp⁻", "ωB97M-V": 1.97, "PBE0-D3(BJ)": 1.93, "r²SCAN-D4": 1.85, "B2GP-PLYP-D3(BJ)": 2.15}], "agreement": {"margin": 0.05, "all methods": {"on_each_member's_sign": {"agree": 3, "disagree": 0}, "on_each_pair's_order": {"agree": 3, "disagree": 0}}, "PBE0-D3(BJ) against ωB97M-V": {"on_each_member's_sign": {"agree": 3, "disagree": 0}, "on_each_pair's_order": {"agree": 3, "disagree": 0}, "mean_difference": -0.0967, "mean_absolute_difference_as_percent_of_the_mean_size": 3.7, "mean_absolute_difference_in_changes_between_members_as_percent_of_their_mean_size": 9.4}, "r²SCAN-D4 against ωB97M-V": {"on_each_member's_sign": {"agree": 3, "disagree": 0}, "on_each_pair's_order": {"agree": 3, "disagree": 0}, "mean_difference": -0.177, "mean_absolute_difference_as_percent_of_the_mean_size": 6.7, "mean_absolute_difference_in_changes_between_members_as_percent_of_their_mean_size": 8.5}, "B2GP-PLYP-D3(BJ) against ωB97M-V": {"on_each_member's_sign": {"agree": 3, "disagree": 0}, "on_each_pair's_order": {"agree": 3, "disagree": 0}, "mean_difference": 0.127, "mean_absolute_difference_as_percent_of_the_mean_size": 4.8, "mean_absolute_difference_in_changes_between_members_as_percent_of_their_mean_size": 9.4}}}, {"quantity": "the threshold at 0 K of dissociative ionisation, in eV", "methods_and_checks": ["A threshold is the least energy that an electron has to bring for the parts at rest, with no barrier or resonance calculated, and a negative one means that the step gives out energy. Single points in PySCF, in a triple-zeta basis with diffuse functions (quadruple zeta for CCSD(T)), on ωB97X-D3(BJ) structures, with a shared spin–orbit shift and, unless the value is vertical, zero-point energy. A member may never have been made. Each ion has the lowest form that any start reached. Other isomers weren't searched for, and may lie lower. The check that follows covers only the members that are marked as within it. On 16 measured thresholds of dissociative ionisation (of halomethanes, three hydrides and three carbonyls), ωB97M-V is off by a mean of 0.25 eV (2.1%), which passes the limit of 3% that was set beforehand, as do its trends."], "members": [{"member": "e⁻ + ZrCp2 → ZrCp⁺ + Cp + 2 e⁻", "ωB97M-V": 10.27, "PBE0-D3(BJ)": 10.2, "r²SCAN-D4": 10.11, "B2GP-PLYP-D3(BJ)": 10.43}, {"member": "e⁻ + ZrCp2Cl → ZrCpCl⁺ + Cp + 2 e⁻", "ωB97M-V": 10.77, "PBE0-D3(BJ)": 10.72, "r²SCAN-D4": 10.7, "B2GP-PLYP-D3(BJ)": 11.01}, {"member": "e⁻ + ZrCp2Cl2 → ZrCpCl2⁺ + Cp + 2 e⁻", "ωB97M-V": 10.67, "PBE0-D3(BJ)": 10.53, "r²SCAN-D4": 10.43, "B2GP-PLYP-D3(BJ)": 10.84}], "agreement": {"margin": 0.05, "all methods": {"on_each_member's_sign": {"agree": 3, "disagree": 0}, "on_each_pair's_order": {"agree": 3, "disagree": 0}}, "PBE0-D3(BJ) against ωB97M-V": {"on_each_member's_sign": {"agree": 3, "disagree": 0}, "on_each_pair's_order": {"agree": 3, "disagree": 0}, "mean_difference": -0.0867, "mean_absolute_difference_as_percent_of_the_mean_size": 0.8, "mean_absolute_difference_in_changes_between_members_as_percent_of_their_mean_size": 18.0}, "r²SCAN-D4 against ωB97M-V": {"on_each_member's_sign": {"agree": 3, "disagree": 0}, "on_each_pair's_order": {"agree": 3, "disagree": 0}, "mean_difference": -0.157, "mean_absolute_difference_as_percent_of_the_mean_size": 1.5, "mean_absolute_difference_in_changes_between_members_as_percent_of_their_mean_size": 34.0}, "B2GP-PLYP-D3(BJ) against ωB97M-V": {"on_each_member's_sign": {"agree": 3, "disagree": 0}, "on_each_pair's_order": {"agree": 3, "disagree": 0}, "mean_difference": 0.19, "mean_absolute_difference_as_percent_of_the_mean_size": 1.8, "mean_absolute_difference_in_changes_between_members_as_percent_of_their_mean_size": 16.0}}}, {"quantity": "the threshold at 0 K of dissociative attachment, with the electron on what remains, in eV", "methods_and_checks": ["A threshold is the least energy that an electron has to bring for the parts at rest, with no barrier or resonance calculated, and a negative one means that the step gives out energy. Single points in PySCF, in a triple-zeta basis with diffuse functions (quadruple zeta for CCSD(T)), on ωB97X-D3(BJ) structures, with a shared spin–orbit shift and, unless the value is vertical, zero-point energy. A member may never have been made. Each ion has the lowest form that any start reached. Other isomers weren't searched for, and may lie lower. Thresholds of attachment aren't checked against measurements."], "members": [{"member": "e⁻ + ZrCp2 → ZrCp⁻ + Cp", "note": "In ωB97M-V, ZrCp⁻ is a mixture of spins (⟨S²⟩ is 2.20, against 2.00 for a pure triplet), and no energy is corrected for that.", "ωB97M-V": 4.28, "PBE0-D3(BJ)": 4.11, "r²SCAN-D4": 3.97, "B2GP-PLYP-D3(BJ)": 4.43}, {"member": "e⁻ + ZrCp2Cl → ZrCpCl⁻ + Cp", "note": "The methods disagree on the spin of ZrCpCl⁻: the doublet is lower in ωB97M-V, by up to 0.03 eV. The relaxed ZrCpCl⁻ is taken as the quartet in every method.", "ωB97M-V": 3.88, "PBE0-D3(BJ)": 3.56, "r²SCAN-D4": 3.38, "B2GP-PLYP-D3(BJ)": 3.98}, {"member": "e⁻ + ZrCp2Cl2 → ZrCpCl2⁻ + Cp", "note": "The singlet of ZrCpCl2⁻ lies too close to its triplet to be sure of its spin.", "ωB97M-V": 2.83, "PBE0-D3(BJ)": 2.7, "r²SCAN-D4": 2.55, "B2GP-PLYP-D3(BJ)": 3.13}], "agreement": {"margin": 0.05, "all methods": {"on_each_member's_sign": {"agree": 3, "disagree": 0}, "on_each_pair's_order": {"agree": 3, "disagree": 0}}, "PBE0-D3(BJ) against ωB97M-V": {"on_each_member's_sign": {"agree": 3, "disagree": 0}, "on_each_pair's_order": {"agree": 3, "disagree": 0}, "mean_difference": -0.207, "mean_absolute_difference_as_percent_of_the_mean_size": 5.6, "mean_absolute_difference_in_changes_between_members_as_percent_of_their_mean_size": 13.1}, "r²SCAN-D4 against ωB97M-V": {"on_each_member's_sign": {"agree": 3, "disagree": 0}, "on_each_pair's_order": {"agree": 3, "disagree": 0}, "mean_difference": -0.363, "mean_absolute_difference_as_percent_of_the_mean_size": 9.9, "mean_absolute_difference_in_changes_between_members_as_percent_of_their_mean_size": 15.2}, "B2GP-PLYP-D3(BJ) against ωB97M-V": {"on_each_member's_sign": {"agree": 3, "disagree": 0}, "on_each_pair's_order": {"agree": 3, "disagree": 0}, "mean_difference": 0.183, "mean_absolute_difference_as_percent_of_the_mean_size": 5.0, "mean_absolute_difference_in_changes_between_members_as_percent_of_their_mean_size": 13.8}}}]}